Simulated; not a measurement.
{"formula": "Y2RuGeSi", "space_group": "C2/m", "property": "band gap", "method": {"name": "HSE06, without phonons or spin–orbit coupling", "program": "dft", "known_error": "In our tests HSE06 closed several narrow gaps, of up to 0.3 eV, and an optical one of 0.75 eV. A zero can also be false where the real crystal has a lower symmetry."}, "caution": "Some of these results are doubtful; see the notes after them.", "values": {"band_gap_eV": 0.0}, "structure": {"cell": {"a": 10.747, "b": 4.276, "c": 10.082, "beta": 118.85}, "sites": [["Y", "4i", 0.0013, 0, 0.1767], ["Y", "4i", 0.1845, 0, 0.6063], ["Ru", "4i", 0.2746, 0, 0.1308], ["Ge", "4i", 0.3526, 0, 0.9345], ["Si", "4i", 0.4984, 0, 0.6237]], "relaxed_in": "r²SCAN", "starting_structure": "a calculated one from the Open Quantum Materials Database"}, "ground_state": {"method": "r²SCAN", "program": "dft", "energy_above_hull_meV_per_atom": 119, "band_gap_eV": 0.0, "magnetic_order": "ferromagnetic", "kind_of_order_is_decided_in_this_method": false}, "notes_on_the_results": {"notes": ["HSE06 loses the moments that r²SCAN has, so its result is for a state without any.", "The remaining notes are on the crystal's structure and ground state.", "The magnetic order is undecided, since the lowest states are too close to rank with confidence. DFT often gives a metal weak moments that the real one lacks, so this one's may not be real."]}, "run_times": {"this_property": ["HSE06 single point with band energies (10 atoms, 100 k-points, bands at 10 k-points, spin-polarised): 1.8 min on 16 vCPUs (Intel Xeon)."]}}